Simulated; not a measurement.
{"formula": "C6H8N2O6", "space_group": "P-1", "property": "Bader charges", "method": {"name": "r²SCAN+rVV10, with Bader's analysis of the density", "program": "our DFT code", "known_error": "In our tests on over 100 crystals, our DFT code's and VASP's mean charges of an element differed by 0.01 e in the median, and by about 0.3 e at most, in perchlorates, where our DFT code's match a calculation with all the electrons."}, "notes": ["Sites are numbered by element in the order of the structure's list, and are given only where an element's atoms differ by 0.05 e or more.", "A Bader charge is not an oxidation state: in a salt it's usually smaller, and in an alloy it also counts how the atoms share the space.", "Our own script averages the atoms' charges, and gives any maximum of the density on a bond between two like atoms of a non-metal or metalloid to those atoms.", "The remaining notes are on the crystal's structure and ground state.", "In a crystal of molecules, the gap in r²SCAN+rVV10 was typically 35 to 45% narrower than by G₀W₀ in our tests."], "values": {"mean_charges_e": {"C": 0.98, "H": 0.52, "O": -1.25, "N": -1.28}, "charges_of_unlike_sites_e": {"C1": 0.57, "C2": 1.75, "C3": 0.03, "C4": 1.19, "C5": 1.75, "C6": 0.6, "H1": 0.68, "H2": 0.63, "H3": 0.64, "H4": 0.14, "H5": 0.65, "H6": 0.64, "H7": 0.13, "H8": 0.67}, "mean_basin_volumes_Å3": {"C": 7.2, "H": 2.7, "O": 16.8, "N": 14.5}}, "structure": {"cell": {"a": 6.276, "b": 7.268, "c": 9.712, "alpha": 100.7, "beta": 95.54, "gamma": 112.83}, "sites": [["C", "2i", 0.0363, 0.0397, 0.1871], ["C", "2i", 0.2041, 0.1303, 0.8754], ["C", "2i", 0.2116, -0.0035, 0.2528], ["C", "2i", 0.2865, 0.3779, 0.2323], ["C", "2i", 0.3724, 0.868, 0.6165], ["C", "2i", 0.4267, 0.1622, 0.3089], ["H", "2i", 0.0545, 0.7196, 0.5042], ["H", "2i", 0.1435, 0.7081, 0.9308], ["H", "2i", 0.2076, 0.1766, 0.5743], ["H", "2i", 0.1813, 0.8418, 0.2594], ["H", "2i", 0.2271, 0.5313, 0.9408], ["H", "2i", 0.2843, 0.4155, 0.6025], ["H", "2i", 0.3191, 0.5323, 0.2222], ["H", "2i", 0.5204, 0.1879, 0.9719], ["O", "2i", 0.1698, 0.2812, 0.5419], ["O", "2i", 0.2011, 0.6974, 0.5451], ["O", "2i", 0.2505, 0.306, 0.8643], ["O", "2i", 0.2421, 0.6661, 0.9918], ["O", "2i", 0.3472, 0.0694, 0.9386], ["O", "2i", 0.3797, 0.0414, 0.6275], ["N", "2i", 0.0731, 0.2299, 0.176], ["N", "2i", 0.4646, 0.3526, 0.299]], "relaxed_in": "r²SCAN+rVV10", "starting_structure": "a measured one from the Crystallography Open Database"}, "ground_state": {"method": "r²SCAN+rVV10", "program": "our DFT code", "energy_above_hull_meV_per_atom": 162, "magnetic_order": "none"}, "notes_on_the_results": {"notes": ["The remaining notes are on the crystal's structure and ground state.", "Its volume ends 9% smaller and its cell's c ends 9% shorter than in the measured structure from which it began. The calculation leaves out thermal and zero-point expansion."]}, "run_times": {"this_property": ["Our DFT code, r²SCAN+rVV10 single point with Bader charges (44 atoms, 120 k-points): 34 s on 16 vCPUs (AMD EPYC)."]}}